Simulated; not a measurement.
{"formula": "WMoNiB2", "space_group": "Imm2", "property": "surface energy and work function", "of": {"face": "(0 1 1)", "terminations": ["Ni, with WB at 1.14 Å beneath it as cut", "MoB, with WB at 1.54 Å beneath it as cut"]}, "method": {"name": "r²SCAN on a slab", "program": "dft", "known_error": "In our r²SCAN tests, work functions were 0.2 eV too low on average and up to 0.7 (37 faces of 16 crystals), and five elements' mean surface energies within 21% of measurement; compounds' are untested."}, "notes": ["The slab has no spin, so any moment that Ni would take up at the face is left out.", "The surface stress is rough: in our test on one face of a metal, it went from 0.8 to 1.9 N/m with the mesh and the thickness.", "The cut breaks 22.4 Mo–Ni (2.65 to 2.68 Å), 15.0 Ni–B (2.08 Å), 15.0 W–Mo (2.86 Å), 7.5 Mo–B (2.51 Å), 7.5 W–B (2.51 Å) and 7.5 W–Ni (2.68 Å) bonds per nm², for the two new faces together.", "The slab's two sides differ, so its energy and stress are their means, and any pair of numbers is in the order of the terminations.", "The slab is bare and stoichiometric. A learned potential (PET-OMat) chose its cut and starting positions, from which r²SCAN relaxed it, with its middle held. A reconstruction may have been missed, and no other thickness was tried.", "The values leave out spin–orbit coupling."], "structure": {"cell": {"a": 3.183, "b": 4.542, "c": 7.07}, "sites": [["W", "2a", 0, 0, 0], ["Mo", "2a", 0, 0, 0.4003], ["Ni", "2b", 0, 0.5, 0.2002], ["B", "4d", 0, 0.2965, 0.7]], "relaxed_in": "r²SCAN", "starting_structure": "a calculated one from the Open Quantum Materials Database", "slab": {"atoms": 20, "thickness_A": 15.3, "surface_cell": {"a": 3.18, "b": 4.49, "gamma": 69.3}}}, "values": {"mean_surface_energy_J_per_m2": 3.56, "work_function_eV": [4.72, 3.95], "mean_tensile_surface_stress_averaged_over_directions_N_per_m": 4.0, "outer_atoms_move_out_from_slab_middle_A": [{"Ni": -0.09}, {"Mo": -0.07, "B": -0.08}]}, "ground_state": {"method": "r²SCAN", "program": "dft", "energy_above_hull_meV_per_atom": 0, "magnetic_order": "none"}, "notes_on_the_results": {"notes": ["Another cut of this face gives 3.57 J/m², as the mean of its two sides."]}, "run_times": {"this_property": ["The learned potential PET-OMat, first guess at the structure, which DFT may not use (5 atoms): 7 s on 4 vCPUs (AMD EPYC).", "The learned potential PET-OMat, screening and relaxations of candidate slabs, 3 runs (at most 112 atoms): from 29 s (1 face) to 1.7 min (12 faces) on 16 vCPUs, summing to 2.8 min.", "r²SCAN relaxation in a fixed cell, 5 runs (cell with vacuum): from 19 s (20 atoms, 96 k-points, 5 steps) to 67 s (30 atoms, 63 k-points, 7 steps) on 16 vCPUs (AMD EPYC), summing to 3.1 min.", "r²SCAN single point, 7 runs: from 9 s (5 atoms, 17×17×17 k-mesh) to 68 s (30 atoms, 130 k-points, cell with vacuum) on 16 vCPUs (AMD EPYC), summing to 4.0 min.", "r²SCAN single point, 2 runs (5 atoms): 65 s (3,876 k-points) and 72 s (4,030 k-points) on 4 vCPUs (AMD EPYC).", "Together these used 2.8 vCPU-hours.", "These runs were for 5 cuts of its faces together."]}}